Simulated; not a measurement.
{"formula": "LaAg5Ga2", "space_group": "Immm", "property": "relaxed structure and formation energy", "method": {"name": "r²SCAN", "program": "dft", "known_error": "On alloys and other crystals with few anions or none in our tests, it missed measured formation enthalpies by 0.05 eV per atom and volumes by 1.5% on average. Its competing phases and elements may have used any of our builds. Put on one zero, their energies agreed within 0.13 meV per atom in nine of ten, but about one magnetic run in fifty ended in another state."}, "notes": ["A learned potential took the relaxation's first steps, and DFT finished it. No distortion of lower symmetry was looked for, except any that an order of spins or orbitals brings, so the crystal may be unstable against one.", "The hull is built from a list of measured and predicted phases of these elements, in the same method. Most of those were relaxed by a learned potential and then loosely by DFT, which in a few left the potential's cell as it was.", "In our tests the cohesive energies of 22 transition metals missed by 0.4 eV per atom on average, and a compound carries its elements' errors in proportion.", "The states at the Fermi level are averaged over about 0.1 eV.", "A label such as Ag1 counts that element's sites, in the structure's order.", "The formation energy is relative to double hcp La, fcc Ag and α-Ga.", "Our list of phases has no other structure of this formula, so none was compared."], "values": {"formation_energy_eV_per_atom": -0.209, "energy_above_hull_meV_per_atom": 98, "cohesive_energy_eV_per_atom": 3.2, "band_gap_eV": 0.0, "states_at_fermi_level_per_eV_per_atom": 0.39, "unenhanced_sommerfeld_coefficient_mJ_per_K2_per_mol_of_atoms": 0.93, "density_g_per_cm3": 8.45, "volume_Å3_per_atom": 20.07, "magnetic_order": "none", "dimensions_of_bonding": 3, "is_polar": false, "nearest_neighbours_Å": {"Ag–Ga": 2.58, "La–Ga": 3.2}, "neighbours": {"La": "4 Ga at 3.20 Å and 14 Ag (8 at 3.51, 2 at 3.81 and 4 at 3.83 Å)", "Ag1": "2 Ga at 2.61 Å (180° apart), 8 Ag at 2.92 Å and 2 La at 3.81 Å", "Ag2": "3 Ga (1 at 2.58 and 2 at 2.77 Å), 6 Ag at 2.83 to 3.12 Å and 2 La at 3.51 Å", "Ga": "7 Ag (2 at 2.58, 1 at 2.61 and 4 at 2.77 Å) and 2 La at 3.20 Å"}, "lowest_mixture_of_other_formulas": [{"formula": "Ag", "share_of_atoms": 0.625}, {"formula": "LaGa2", "space_group": "P6/mmm", "share_of_atoms": 0.375, "formation_energy_eV_per_atom": -0.819, "structure_is_from": "the Materials Project"}], "energy_above_that_mixture_meV_per_atom": 98}, "structure": {"cell": {"a": 4.193, "b": 7.619, "c": 10.054}, "sites": [["La", "2a", 0, 0, 0], ["Ag", "2d", 0.5, 0, 0.5], ["Ag", "8l", 0, 0.1854, 0.3542], ["Ga", "4j", 0.5, 0, 0.2406]], "relaxed_in": "r²SCAN", "before_relaxation": {"source": "a calculated one from the Alexandria database", "space_group": "Immm", "cell": {"a": 4.219, "b": 7.692, "c": 10.135}, "sites": [["La", "2a", 0, 0, 0], ["Ag", "2d", 0.5, 0, 0.5], ["Ag", "8l", 0, 0.1862, 0.3548], ["Ga", "4j", 0.5, 0, 0.2393]]}}, "notes_on_the_results": {"notes": ["No lower state came from starting with parallel spins."]}, "run_times": {"relaxation_and_ground_state": ["The learned potential PET-MAD, first guess at the structure, which DFT may not use (8 atoms): 20 s on 4 vCPUs (AMD EPYC).", "r²SCAN single point, 5 runs (8 atoms): from 10 s (72 k-points, spin-polarised) to 21 s (540 k-points) on 4 vCPUs (AMD EPYC), summing to 79 s.", "r²SCAN relaxation, 2 runs (8 atoms): 12 s (288 k-points, 6 steps) and 16 s (540 k-points, 5 steps) on 16 vCPUs (AMD EPYC).", "r²SCAN single point with band energies (8 atoms, 288 k-points, bands at 244 k-points): 11 s on 16 vCPUs (AMD EPYC).", "Together these used 17 vCPU-minutes."]}}